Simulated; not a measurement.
{"material": "amorphous Si₇₀Sr₂₁Al₉ oxynitride with 51% N", "family": "silicate glasses and oxynitrides", "design": {"base": "Si", "second": "Al", "second_percent": 9, "third": "Sr", "third_percent": 21, "fourth": null, "fourth_percent": 0, "nitrogen": 51}, "nominal_atomic_percent": {"Al": 3.77, "N": 29.67, "O": 28.5, "Si": 29.28, "Sr": 8.79}, "method": "One cell of this glass, which learned potentials quenched from the melt and DFT then relaxed. One cell's values scatter about the glass's. Springs kept the hot anions from pairing. So fast a quench leaves more disorder than a real glass has, and the composition may really crystallise or unmix. VASP then calculated the cells in r²SCAN+rVV10 at one k-point, without spin. A cell counts as relaxed if no force is over 0.15 eV/Å. A learned potential proposes how the ions follow a strain or a field, and directions in which it slides are pinned. That can leave one cell's modulus a fifth too high. The moduli are Voigt's averages, an upper bound. Neighbours are counted within 1.32 times the cation's usual distance to its three nearest anions, and their means are over the cations. The mean bond length averages each kind of bond's median. The formation energy is from the elements' crystals and molecules, whose runs had their own cutoff and k-meshes, with no correction. The electrons' responses are plain r²SCAN's. The spectrum is of independent electrons on a finer mesh, with the empty bands raised by HSE06's shift. Tauc's line is fitted where α is 30,000 to 200,000 per cm, and no gap is given where it ends well below the cells' lowest transitions. The index is at 633 nm, from ε∞ in a finite field, with that spectrum's dispersion.", "check_against_measurements": {"summary": "Against measurements on dense films and bulk glasses of oxides and oxynitrides, this method's mean error, and its root-mean-square error in a change, were: density 1% low and 5% (45 cases); Young's modulus 18% low and 21% (29 cases); index 1% high and 3% (34 cases); dielectric constant κ 3% low and 37% (76 cases); Tauc gap 13% low and 23% (31 cases, and 1 with no value). Over amorphous materials of all sorts, they were 1% high and 2% for 50 bond lengths, and 1% high and 13% for 53 coordination numbers. No formation energy or thermal conductivity was compared.", "properties": {"density": {"bar": "met", "least_change_taken_as_resolved": "12%"}, "Young's modulus": {"bar": "missed, with an error in a change of 21% (23% among films), against a bar of 11% and 64% for predicting no change", "least_change_taken_as_resolved": "26%"}, "refractive index": {"bar": "missed, with an error in a change of 4.1% among films, against a bar of 3.5% and 19% for predicting no change", "least_change_taken_as_resolved": "7%"}, "dielectric constant κ": {"bar": "missed, with an error in a change of 37% (45% among films), against a bar of 15% and 90% for predicting no change", "least_change_taken_as_resolved": "45%"}, "Tauc gap": {"bar": "missed, with an error in a change of 23%, against a bar of 9% and 39% for predicting no change", "least_change_taken_as_resolved": "26%"}, "mean bond length": {"bar": "missed, with an error in a change of 2.7% among films, against a bar of 2% and 22% for predicting no change", "least_change_taken_as_resolved": "4%"}, "mean coordination number": {"bar": "missed, with an error in a change of 13% (15% among films), against a bar of 10% and 69% for predicting no change", "least_change_taken_as_resolved": "17%"}}}, "atoms_in_the_cell": {"Al": 4, "N": 30, "O": 29, "Si": 30, "Sr": 8}, "density_g_per_cm3": 3.257, "youngs_modulus_gpa": 134.224, "mean_coordination": 4.619, "mean_bond_length_angstrom": 1.995, "formation_energy_ev_per_atom": -2.066, "static_dielectric_constant": 9.381, "refractive_index": 1.821, "tauc_gap_ev": 4.763, "bulk_modulus_gpa": 94.816, "shear_modulus_gpa": 53.092, "electronic_dielectric_constant": 3.235, "hse06_gap_between_levels_at_gamma_ev": 3.455, "failures": [], "structure_from_the_learned_potential": {"cubic_cell_side_angstrom": 10.889, "positions_angstrom": {"Al": [[6.0, 4.778, 8.026], [2.157, 8.561, 4.906], [8.651, 8.774, 6.994], [2.633, 8.671, 2.302]], "N": [[2.757, 9.883, 3.779], [0.555, 5.86, 7.101], [6.728, 6.173, 8.981], [2.856, 0.281, 0.082], [1.1, 10.304, 9.587], [7.858, 6.126, 3.491], [3.703, 1.347, 2.464], [1.302, 8.869, 1.112], [2.892, 4.395, 2.569], [10.198, 7.052, 1.905], [3.342, 7.754, 6.304], [6.253, 7.997, 10.619], [1.61, 6.08, 0.598], [1.913, 7.192, 3.407], [8.976, 10.445, 2.694], [1.977, 7.975, 8.509], [10.105, 9.194, 7.935], [3.366, 10.428, 7.877], [6.118, 7.322, 5.304], [8.848, 7.08, 6.205], [5.552, 10.72, 0.444], [0.968, 0.525, 2.174], [7.166, 3.333, 7.83], [0.789, 8.029, 5.951], [2.916, 3.785, 10.763], [8.35, 0.862, 7.319], [0.742, 2.906, 6.51], [5.451, 5.159, 0.465], [5.166, 2.246, 0.278], [2.274, 2.06, 4.311]], "O": [[4.002, 6.044, 4.43], [7.188, 8.841, 8.006], [7.441, 4.942, 5.848], [6.5, 8.832, 2.218], [7.15, 1.075, 4.751], [7.995, 6.19, 0.669], [9.885, 0.474, 5.095], [4.126, 8.412, 1.401], [2.302, 4.351, 8.141], [4.808, 5.385, 6.86], [8.773, 2.834, 5.532], [10.67, 7.805, 10.179], [9.514, 2.04, 1.932], [2.445, 1.801, 8.812], [7.701, 1.647, 10.002], [4.704, 8.021, 8.491], [0.628, 3.601, 1.201], [10.551, 6.191, 4.405], [10.308, 10.881, 0.409], [10.652, 8.877, 3.896], [5.829, 1.03, 8.705], [4.808, 3.273, 4.198], [1.923, 4.658, 4.958], [10.831, 3.396, 3.806], [9.194, 4.425, 1.932], [0.414, 3.466, 9.225], [4.829, 3.927, 9.037], [9.6, 4.275, 7.642], [8.338, 9.452, 5.285]], "Si": [[6.143, 1.111, 10.33], [2.574, 5.586, 3.8], [0.586, 7.383, 0.667], [5.566, 9.059, 0.928], [8.46, 1.183, 5.678], [2.287, 0.595, 3.263], [4.69, 3.796, 10.652], [0.408, 8.837, 8.979], [1.155, 10.51, 0.503], [8.81, 6.026, 2.149], [6.297, 7.869, 8.864], [3.532, 2.849, 3.336], [9.452, 9.977, 4.208], [1.98, 4.55, 1.104], [3.414, 8.79, 7.818], [1.683, 7.145, 7.05], [8.338, 3.873, 6.709], [10.372, 3.351, 2.292], [4.694, 6.642, 5.827], [2.606, 0.16, 9.247], [0.124, 7.374, 3.391], [0.479, 4.197, 7.57], [2.066, 3.292, 9.359], [10.138, 0.499, 1.97], [7.62, 6.496, 5.166], [10.47, 6.789, 5.959], [4.179, 0.94, 0.902], [7.303, 1.68, 8.282], [1.108, 3.185, 4.935], [6.571, 6.238, 10.691]], "Sr": [[9.079, 3.893, 10.104], [3.384, 6.321, 9.81], [3.719, 2.79, 6.682], [10.84, 0.668, 7.596], [6.084, 9.861, 4.399], [8.686, 9.008, 0.634], [7.154, 3.213, 3.638], [5.542, 6.564, 2.704]]}}, "structure_relaxed_by_dft": {"cubic_cell_side_angstrom": 10.894, "positions_angstrom": {"Al": [[6.01, 4.783, 8.016], [2.163, 8.564, 4.906], [8.649, 8.768, 6.999], [2.645, 8.678, 2.304]], "N": [[2.752, 9.89, 3.775], [0.554, 5.868, 7.101], [6.716, 6.177, 8.988], [2.858, 0.291, 0.085], [1.106, 10.294, 9.589], [7.85, 6.125, 3.504], [3.7, 1.361, 2.459], [1.314, 8.869, 1.117], [2.902, 4.407, 2.572], [10.219, 7.032, 1.905], [3.339, 7.77, 6.312], [6.256, 8.002, 10.623], [1.648, 6.092, 0.569], [1.914, 7.196, 3.42], [8.981, 10.445, 2.684], [1.974, 7.975, 8.516], [10.098, 9.187, 7.945], [3.369, 10.431, 7.894], [6.114, 7.335, 5.306], [8.848, 7.08, 6.208], [5.557, 10.717, 0.452], [0.973, 0.524, 2.164], [7.156, 3.318, 7.833], [0.784, 8.042, 5.945], [2.922, 3.766, 10.778], [8.391, 0.881, 7.314], [0.746, 2.919, 6.525], [5.464, 5.144, 0.478], [5.182, 2.234, 0.258], [2.258, 2.061, 4.309]], "O": [[4.005, 6.056, 4.443], [7.186, 8.843, 8.003], [7.406, 4.964, 5.903], [6.542, 8.817, 2.207], [7.172, 1.084, 4.742], [7.995, 6.199, 0.686], [9.9, 0.487, 5.076], [4.149, 8.42, 1.436], [2.282, 4.372, 8.175], [4.781, 5.414, 6.886], [8.768, 2.865, 5.524], [10.67, 7.81, 10.197], [9.528, 2.04, 1.916], [2.434, 1.801, 8.813], [7.717, 1.631, 10.007], [4.698, 8.025, 8.505], [0.634, 3.622, 1.213], [10.558, 6.187, 4.409], [10.323, 10.871, 0.404], [10.644, 8.873, 3.894], [5.854, 0.991, 8.703], [4.794, 3.279, 4.218], [1.952, 4.641, 4.965], [10.828, 3.403, 3.811], [9.184, 4.422, 1.939], [0.399, 3.47, 9.246], [4.824, 3.949, 9.035], [9.596, 4.28, 7.66], [8.355, 9.458, 5.294]], "Si": [[6.156, 1.089, 10.332], [2.582, 5.589, 3.807], [0.605, 7.386, 0.666], [5.584, 9.058, 0.931], [8.48, 1.208, 5.673], [2.287, 0.602, 3.262], [4.697, 3.787, 10.653], [0.399, 8.831, 8.988], [1.164, 10.505, 0.497], [8.816, 6.026, 2.164], [6.296, 7.871, 8.87], [3.521, 2.855, 3.341], [9.455, 9.988, 4.203], [1.994, 4.56, 1.102], [3.409, 8.793, 7.832], [1.669, 7.161, 7.055], [8.329, 3.878, 6.726], [10.375, 3.355, 2.293], [4.686, 6.665, 5.836], [2.605, 0.161, 9.259], [0.129, 7.372, 3.394], [0.465, 4.209, 7.585], [2.054, 3.283, 9.381], [10.147, 0.496, 1.963], [7.612, 6.501, 5.179], [10.466, 6.796, 5.962], [4.184, 0.943, 0.9], [7.319, 1.665, 8.277], [1.096, 3.186, 4.944], [6.572, 6.24, 10.7]], "Sr": [[9.064, 3.86, 10.14], [3.389, 6.247, 9.718], [3.689, 2.928, 6.662], [10.884, 0.633, 7.551], [6.126, 9.862, 4.379], [8.693, 9.008, 0.61], [7.134, 3.23, 3.642], [5.55, 6.562, 2.705]]}}, "run_times": ["melt and quench on the learned potential PET-MAD-S 1.6 (with VASP's single points, to correct its pressure), 6 runs (98 to 103 atoms): 5,888 to 8,820 s each on 4 vCPUs (AMD EPYC).", "r²SCAN+rVV10 relaxation in VASP, 6 runs (98 to 103 atoms): 323 to 2,345 s each on 16 vCPUs (AMD EPYC, Intel Xeon).", "r²SCAN response to a field in VASP, 4 runs (98 to 103 atoms): 818 to 1,138 s each on 16 vCPUs (AMD EPYC, Intel Xeon).", "r²SCAN+rVV10 force constants in VASP, 4 runs (98 to 103 atoms): 379 to 548 s each on 16 vCPUs (AMD EPYC).", "r²SCAN+rVV10 elastic constants in VASP, 6 runs (98 to 103 atoms): 486 to 1,141 s each on 16 vCPUs (AMD EPYC, Intel Xeon).", "HSE06 levels in VASP, 4 runs (98 to 103 atoms): 140 to 208 s each on 16 vCPUs (AMD EPYC, Intel Xeon).", "r²SCAN optical spectrum in VASP, 4 runs (98 to 103 atoms): 538 to 846 s each on 16 vCPUs (AMD EPYC, Intel Xeon)."]}